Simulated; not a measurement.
{"formula": "MgPd3Al3", "space_group": "R-3m", "property": "optical response and colour of a metal", "method": {"name": "r²SCAN", "program": "dft", "known_error": "In our tests on 21 metals, its reflectance near 633 nm missed the measured one by 4 percentage points in the median, but by 19 to 28 in copper, TiN and AuAl₂, and in an earlier test by 38 in VN."}, "notes": ["The spectrum is that of independent particles, without local fields or spin–orbit coupling. The free electrons' damping isn't calculated, but taken as 0.1 eV. The transitions between bands are smeared by 0.1 eV, and their lifetimes, which would smooth peaks and dips, are left out.", "A reflectance is a flat surface's at normal incidence, and the colour is that of its mirror reflection in daylight. They and ε are means over polarisations. The film is free-standing and has that mean ε, and the sunlight is AM1.5G. The sphere is far smaller than the wavelength, and a value for a range is a mean over photon energy. The dip is the lowest clear local minimum from 390 to 750 nm, and its place is only rough.", "The lowest plasmon is taken as the first energy at which ε₁ rises through zero with an ε₂ under 2, or under 5 if that zero is sharp. The strongest peak of energy loss can lie far higher. Over 8 eV ε₁ often grazes zero, so the plasmon can be many eV wide, and another zero could have counted. Its energy hasn't been tested against measurement."], "structure": {"cell": {"a": 8.68, "c": 5.167}, "sites": [["Mg", "3a", 0, 0, 0], ["Pd", "9d", 0.5, 0, 0.5], ["Al", "9e", 0.5, 0, 0]], "relaxed_in": "r²SCAN", "starting_structure": "a calculated one from the Alexandria database"}, "values": {"unscreened_plasma_energy_of_free_electrons_eV": 7.31, "least_unscreened_plasma_energy_over_polarisations_eV": 7.22, "polarisation_of_plasmon_and_onset": "none, as they are those of the mean ε", "lowest_plasmon_eV": 16.09, "interband_onset_eV": null, "reflectance_percent": {"450 nm": 36, "550 nm": 61, "633 nm": 82, "650 nm": 83}, "permittivity_at_633_nm": {"ε1": -11, "ε2": 4.0}, "dip_in_reflectance": {"wavelength_nm": 470, "reflectance_percent": 35}, "interband_ε2": {"0.5 eV": 38, "0.75 eV": 22, "1 eV": 11, "1.25 eV": 9.3, "1.5 eV": 7.9, "2 eV": 3.1, "3 eV": 7.8, "5 eV": 6.6}, "plasmonic_quality_−ε1/ε2_at_633_nm": 2.7, "colour_CIELAB": {"L*": 82, "a*": 12, "b*": 27, "C*": 30}, "sunlight_absorbed_by_an_opaque_piece_percent": 26, "daylight_through_a_10_nm_film_percent": 61, "width_of_hyperbolic_range_eV": 0.0, "absorption_of_a_small_sphere_in_water_um2_per_um3": {"400 to 700 nm": 34, "700 to 1350 nm": 2.6}, "mean_interband_ε2_from_800_to_2500_nm": 16}, "ground_state": {"method": "r²SCAN", "program": "dft", "energy_above_hull_meV_per_atom": 110, "magnetic_order": "none"}, "notes_on_the_results": {"notes": ["The free electrons' plasma energy is 7.31 eV (7.4 across c and 7.2 along c). The mean ε₁ first rises through zero at 2.63 eV, but with an ε₂ of 6.1 that is too damped to count as a plasmon. The lowest zero that is sharp, or has little loss, is the plasmon at 16.09 eV.", "Up to 8 eV, the mean ε₂ of the transitions between bands has local peaks of 8.8 at 3.4 eV and 6.6 at 5.0 eV. It is already over 1 at 0.3 eV, the lowest energy that is looked at, so no onset is given. A clear window, in which it stays under 1 just above the plasmon, is looked for only where the plasmon lies under 5 eV.", "At 633 nm, depending on the polarisation, it reflects 81% across c and 85% along c, a contrast of 5 points by the unrounded values.", "Between 0.5 and 5 eV, a small sphere of it in water absorbs with its most prominent peak at 2.30 eV, where its cross-section for each volume is 61 μm² per μm³ and ε is −4.7 + 3.3i for the polarisation that absorbs most. The sphere's plasmon needs ε₁ near −3.5 and a small ε₂.", "From 3.19 eV to 3.65 eV, ε₁ is negative for one polarisation and positive for another, and that is the widest of several such stretches. But to count as hyperbolic it has to be larger in size than ε₂ in both, and no such range is 0.05 eV wide. Within that stretch it comes nearest at 3.41 eV, where ε is −1.9 + 9.2i across c and 1.6 + 8.0i along c."]}, "run_times": {"this_property": ["r²SCAN single point with independent-particle optics (7 atoms, 500 k-points, 88 bands, k·p interpolation between the k-points): 63 s on 4 vCPUs (Intel Xeon)."]}}